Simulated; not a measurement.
{"property": "core-level binding energies and their shifts (XPS)", "surface": "fluorinated monoclinic HfO₂(001), with 7.6 bridging F per nm²", "species": "SiH4 (silane), adsorbed whole. 1 of its H is bonded to 1 Hf of the surface.", "structure_from": "r²SCAN+rVV10 in our DFT code relaxed it, after a search with a learned potential. It's the lowest structure found in which the adsorbate stays whole, and its reactions, which may lead lower, weren't searched for. In that functional it lies at -0.45 eV from the clean slab and the free adsorbate.", "series": ["Core levels after adsorption of the hydrides of Si, P, S and Cl on fluorinated monoclinic HfO₂(001), with 7.6 bridging F per nm², changing the element", "Core levels after adsorption of the methylsilanes on fluorinated monoclinic HfO₂(001), with 7.6 bridging F per nm², changing the number of methyl groups", "Core levels after adsorption of the dimethylaminosilanes on fluorinated monoclinic HfO₂(001), with 7.6 bridging F per nm², changing the number of amino groups", "Core levels after adsorption of the compounds SiX4 on fluorinated monoclinic HfO₂(001), with 7.6 bridging F per nm², changing the ligands", "Core levels after adsorption of the compounds MH4 on fluorinated monoclinic HfO₂(001), with 7.6 bridging F per nm², changing the central atom M", "Core levels after adsorption of SiH4 on monoclinic HfO₂(001), changing how the surface is ended"], "slab": "The slab was cut from the bulk crystal, with 4 trilayers, of which the lowest is held. Water was split on it, at places that were sought with the learned potential PET-MAD and ranked in r²SCAN+rVV10, and each OH was then replaced by F. Its back has the same ending, which is held too. Here its cell has 16 F, 56 O, 32 Hf, Si and 4 H in all, on 1.06 nm², which makes 0.95 of the added species per nm². A form in which half of the F have changed places with O is lower by about 0.01 eV for each F. The clean face is metastable, as a rearranged form of a slab of 104 atoms lies about 0.2 eV lower in r²SCAN+rVV10.", "definition": "A binding energy is the energy that takes one electron out of that atom's core shell, with the other electrons relaxed and the nuclei held, as in the main line of an X-ray photoelectron spectrum (XPS). It counts from the clean face's vacuum level, with the substrate's own lines held where they are on the clean face, as spectra are aligned in practice. A measured spectrum counts from the sample's Fermi level, and so lies several eV lower, so it's the distances between the lines here, the substrate's included, that compare with one. A shift is this line less the other, so that a positive one is a higher binding energy. Its initial-state part is the change in the depth of the shell's Kohn–Sham level without a hole, and its final-state part is the rest, which is negative where the hole is better screened. Satellites, multiplets and vibrations are left out.", "method": "Plane-wave PAW DFT in VASP 6.6.1, in r²SCAN, HSE06 and PBEsol, all on that one structure, with a cutoff of 450 eV, real-space projectors, Gaussian smearing of 0.05 eV, the Γ point, and the Coulomb kernel cut off across the vacuum. The PAW files are F, O, Hf_sv_GW, Si_GW and H. Each energy is the difference of two self-consistent total energies, with and without the hole (ΔSCF). The hole is spherical and has no spin, and the rest of the core is frozen. The runs have no spin. The electron leaves the slab. Our own classical correction turns the thin slab, with a hole in every cell, into a thick solid with one hole. It treats the hole as a charge in a layered dielectric (after Komsa and Pasquarello, Phys. Rev. Lett. 110, 095505, 2013), whose permittivity is the slab's own answer to a field in r²SCAN. With a hole the bands' fillings are held, with few or no empty bands, so VASP's warnings of too few bands and of their order are expected. The energy is minimised until a step gains under 3 meV, or for at most 16 steps (twice, if those still gain over 30), in PBEsol from the ground state's orbitals, and then in each other functional from the last one's. That aims at the state which grows out of the ground state, though where the hole pulls an empty level down, electrons can drift into it. Charges are Bader's, from critic2, and count the hole's own. They're only a rough guide to a shift, since a hole makes its atom's basin swell, and the border between two atoms of one element moves easily. So a species' gain of Bader electrons overstates what the hole draws from the slab, most of all where its atom is bonded to the surface. A bond here is a distance within about 0.4 Å of the sum of two covalent radii.", "scale": "The calculation gives only differences, so each functional is made to match one measured line of each element, which no shift depends on: Si 2p3/2 at 107.1 eV in SiH4 gas (our estimate from the 107.3 eV that Ozaki et al., 2016 give for Si 2p, which we take for the doublet's centre); Hf 4f7/2 at 14.2 eV from the Fermi level in hafnium (as given by the X-Ray Data Booklet), with HSE06 made to match r²SCAN on HfCl4 gas instead; O 1s at 539.9 eV in H2O gas (as given by Ozaki et al., 2016). ", "known_errors": "Our lab check was on OH, water and small molecules on oxides, half of them on TiO₂. r²SCAN missed 14 measured shifts between two lines of one element in one sample by 0.30 eV on average, or 11% of their mean size (HSE06 by 0.31 eV and PBEsol by 0.29 eV), and by 1.1 at most, and had the right sign in 14 of the 14 of 0.2 eV or more. It missed 4 distances between lines of unlike elements by 0.34 eV on average, or 0.16% (HSE06 by 0.26 eV and PBEsol by 0.53 eV), and by 0.5 at most. That met our own marks. It had no case like this one, with such a species on this sort of substrate, so these values' errors may be larger. A transition metal's own line in a compound is less sure: r²SCAN missed 6 measured shifts of Ti, Cr, Fe and Co between gases by 0.45 eV on average, or 18% (HSE06 by 0.30 eV). The scale of Hf is set in a metallic crystal, and carries over to other materials less well. On such scales r²SCAN's binding energies of gases were off from measurements by -0.1 to +0.1 eV for Sn, -1.2 to -0.3 eV for Ti, -1.1 to -0.3 eV for Cr, +0.3 to +0.4 eV for Fe and +0.2 to +0.9 eV for Co (at most 0.3%), and no other element was tested. A distance between such a line and another element's has that error too, and shifts between like compounds should be surer. On the molecules by which we chose the PAW files, r²SCAN's shifts differed on average from those of all-electron PySCF, whose whole core relaxes, by 0.18 eV for Si (7%; 6 molecules; 0.11 eV in the final-state part alone), 0.04 eV for Hf (2%; 3 molecules; 0.25 eV in the final-state part alone) and 0.03 eV for O (2%; 8 molecules; 0.05 eV in the final-state part alone). In tests on a few insulators and semiconductors, a line moved by 0.03 eV on average and 0.16 at most with the holes twice as far apart, at the same coverage (21 holes, in PBEsol); by 0.03 eV on average and 0.10 at most with a thicker slab (9 holes, in PBEsol); by 0.01 eV on average and 0.08 at most with a finer k-mesh (15 holes, in PBEsol); by 0.03 eV on average and 0.13 at most with a cutoff of 600 eV and exact projectors (9 holes, in r²SCAN). Between our thin slabs of one compound, the distance of the substrate's own lines from each other varies by up to about 0.4 eV (0.7 in SrTiO₃). No shift of a surface species from a free molecule was checked against measurements, and such a one also has the error of the face's vacuum level. The lines are for this coverage, and include the field of the species in the other cells. In three PBEsol tests outside metals, a quarter of the coverage moved a line by 0.14 to 0.37 eV, or 14 to 27% of the species' change to the vacuum level. A line also depends on its structure: bonds 0.02 Å shorter moved one molecule's Hf 4f by 0.22 eV.", "substrate": {"about": "Its own lines are of a hole on one atom near the clean slab's middle, which is only 5 Å under its outermost atoms, moved by their initial-state shifts to the mean of that element's atoms there.", "binding_energy_eV": {"Hf 4f7/2": {"r²SCAN": 22.56, "HSE06": 22.59, "PBEsol": 22.15}, "O 1s": {"r²SCAN": 536.44, "HSE06": 536.48, "PBEsol": 536.52}}, "standard_deviation_of_those_atoms'_levels_in_r²SCAN_eV": {"Hf": 0.04, "O": 0.17}, "electronic_permittivity_in_the_slab's_middle_in_r²SCAN": 4.3, "change_of_the_vacuum_level_from_the_clean_face's_in_r²SCAN_eV": -0.41}, "lines": [{"line": "Si 2p3/2", "atom": "Si1", "which_is": "Si in SiH4, bonded to 4 H", "atoms_like_it_with_itself": 1, "bond_lengths_ang": {"H": [1.47, 1.48, 1.48, 1.5]}, "height_over_the_clean_face's_outermost_heavy_atom_ang": 2.0, "binding_energy_eV": {"r²SCAN": 106.83, "HSE06": 106.88, "PBEsol": 106.73}, "shifts": [{"from": "free SiH4's Si bonded to 4 H", "eV": {"r²SCAN": -0.27, "HSE06": -0.22, "PBEsol": -0.37}, "initial-state_part_in_r²SCAN_eV": 1.05, "final-state_part_in_r²SCAN_eV": -1.32}], "in_r²SCAN": {"bader_charge_without_and_with_the_hole_e": [2.6, 1.77], "species'_gain_of_bader_electrons_with_the_hole": 0.12, "correction_for_the_hole's_images_already_included_eV": 3.46}}, {"line": "Hf 4f7/2", "atom": "Hf2", "which_is": "surface Hf bonded to 4 O, 2 F and H", "atoms_like_it_with_itself": 1, "bond_lengths_ang": {"O": [1.93, 2.03, 2.11, 2.19], "F": [2.09, 2.14], "H": [2.27]}, "height_over_the_clean_face's_outermost_heavy_atom_ang": -1.1, "binding_energy_eV": {"r²SCAN": 22.7, "HSE06": 22.73, "PBEsol": 22.28}, "shifts": [{"from": "the substrate's own line", "eV": {"r²SCAN": 0.14, "HSE06": 0.14, "PBEsol": 0.13}, "initial-state_part_in_r²SCAN_eV": -0.13, "final-state_part_in_r²SCAN_eV": 0.27}], "in_r²SCAN": {"bader_charge_without_and_with_the_hole_e": [2.63, 2.79], "correction_for_the_hole's_images_already_included_eV": 2.93}}], "agreement_of_the_functionals": {"shifts_whose_sign_they_agree_on": 2, "shifts_whose_sign_they_disagree_on": 0, "their_mean_span": "0.08 eV, or 37% of the shifts' mean size"}, "clean_face's_top_atoms'_binding_energies_in_r²SCAN_eV": ["Hf bonded to 4 O and 2 F, 1.1 Å deep: 22.73", "Hf bonded to 5 O and 2 F, 1.4 Å deep: 22.87"], "structure": {"about": "In Å, with z along the outward normal. The atoms with lines are numbered, and the rest of the species and the slab's nearest atoms follow.", "cell_ang": [[10.179, 0.0, 0.0], [0.0, 10.368, 0.0], [0.0, 0.0, 24.0]], "atoms": ["Si1 0.00 0.00 0.00", "Hf2 -1.04 -1.25 -3.10", "H 0.29 1.29 -0.66", "H -0.05 -1.06 -1.05", "H -1.30 0.02 0.70", "H 1.10 -0.40 0.90", "O -2.32 -0.10 -2.22", "O 0.30 0.14 -3.74", "F -2.03 -2.72 -1.99", "O -1.58 -2.77 -4.46", "F 0.62 -2.54 -2.71", "O -2.05 -0.24 -4.76", "F 0.64 2.73 -2.67", "F -2.00 2.46 -2.02", "Hf 2.00 1.25 -3.39", "O 2.80 -0.11 -2.22", "Hf -3.10 1.25 -3.40", "F 3.08 2.45 -2.01", "Hf -0.46 0.87 -5.67", "Hf -3.09 -3.93 -3.39", "Hf -2.70 -1.76 -6.11"]}, "run_times": ["the ground state of a slab in VASP, in PBEsol and then r²SCAN and then HSE06, with its answer to a field (109 atoms): 1,692 s on 16 vCPUs (AMD EPYC).", "a core hole of a slab in VASP, in PBEsol and then r²SCAN and then HSE06, 2 runs (109 atoms): 1,555 to 1,649 s each on 16 vCPUs (AMD EPYC)."]}